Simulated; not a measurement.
{"formula": "GaS", "space_group": "P6_3/mmc", "property": "the electronic and static permittivities, Born charges and optical vibrations at Γ", "method": {"name": "the dielectric response, starting from the crystal as relaxed in HSE06", "program": "our DFT code", "run_in": "HSE06", "as_run": ["Our DFT code calculated the response to a field and the vibrations at Γ by perturbation theory in HSE06, for the relaxed crystal. The force constants come from a coarser k-mesh than usual, and are corrected by the change that r²SCAN shows between the two."], "by_quantity": ["birefringence: HSE06, of the electrons alone, at long wavelengths; in size", "refractive index: HSE06, of the electrons alone, at long wavelengths"], "in_general": "Perturbation theory gives the electronic permittivity and, except in most magnets, the Born charges. Where it can't take the ground state's functional, another stands in. Harmonic vibrations give the ions' part. Against measurements, r²SCAN's electronic permittivity was typically 5% off (HSE06's 2%), at worst 31% high or 66% low, and the top frequency 3%. Across 120 crystals, r²SCAN's static permittivity was typically 4% off below 20, and 21% above. Our DFT code gives the electrons' response and force constants. A repeat uses VASP. Our own scripts take slopes where runs give only forces or Berry phases, impose symmetry and sum rules, find the modes, and apply Gonze and Lee's formulas."}, "notes": ["Our DFT code calculated the response to a field and the vibrations at Γ by perturbation theory in HSE06, for the relaxed crystal. The force constants come from a coarser k-mesh than usual, and are corrected by the change that r²SCAN shows between the two."], "caution": "Some of these results are doubtful; see the notes after them.", "structure": {"cell": {"a": 3.599, "c": 17.284}, "sites": [["Ga", "4f", "1/3", "2/3", 0.1788], ["S", "4f", "1/3", "2/3", 0.6172]], "relaxed_in": "HSE06", "starting_structure": "a measured one from the Crystallography Open Database"}, "values": {"electronic_permittivity": 4.95, "static_permittivity": 6.9, "refractive_index": 2.225, "birefringence": 0.512, "lowest_optical_vibration_at_Γ_in_cm⁻¹": 6, "highest_vibration_at_Γ_without_the_longitudinal_shift_in_cm⁻¹": 364, "highest_vibration_at_Γ_with_the_longitudinal_shift_in_cm⁻¹": 364}, "notes_on_the_results": {"notes": ["Electronic permittivity ε∞, with the ions held: 5.68 in the plane of a and b and 3.50 along c, with a mean of 4.95. Well below the gap and above the vibrations, the mean gives a refractive index of 2.225, and the birefringence is 0.512, with the lower index for a field along c.", "Born charges in e, as means over directions: Ga +1.80 (principal values +0.77, +2.32 and +2.32), S −1.80 (principal values −2.32, −2.32 and −0.77).", "Static permittivity, with the ions free and the cell held: 8.54 in the plane of a and b and 3.75 along c, with a mean of 6.94. Of the 1.99 that the ions add to the mean, 1.90 comes from the vibration at 295 cm⁻¹ (kinetic energy 69% S and 31% Ga). The polar vibrations' mean frequency, weighted by what each adds and taken over inverse squares, is 296 cm⁻¹.", "Optical vibrations at Γ, without the longitudinal shift, in cm⁻¹: 6 (×2), 11, 73 (×2), 73 (×2), 180, 180, 290 (×2), 290 (×2), 295* (×2), 295 (×2), 327*, 339, 364, 364. Those marked * are infrared-active. The lowest one's kinetic energy is 69% Ga and 31% S, and the highest one's 53% Ga and 47% S. With the field that a long polar wave brings, the polar vibrations reach 361 cm⁻¹ at most, so the highest frequency is still the 364 of one that isn't polar.", "The lowest frequency is too near zero to tell whether the crystal would distort, since for such a vibration a real one under 20 cm⁻¹ can't be told from an imaginary one."], "on_the_method": {"caveats": ["The lowest frequency is too near zero to tell whether the crystal would distort, since for such a vibration a real one under 20 cm⁻¹ can't be told from an imaginary one."]}}, "run_times": {"this_calculation": ["Our DFT code, HSE06 DFPT Γ-point phonons with their ground state (8 atoms, 98 k-points): 2.3 min on 32 vCPUs (AMD EPYC).", "Our DFT code, r²SCAN DFPT Γ-point phonons with their ground state, 2 runs (8 atoms): 46 s (98 k-points) and 74 s (128 k-points) on 16 vCPUs (Intel Xeon).", "Our DFT code, HSE06 single point (8 atoms, 25 k-points): 7 s on 16 vCPUs (Intel Xeon).", "Our DFT code, HSE06 DFPT permittivity and Born charges with their ground state (8 atoms, 25 k-points, 200-point k-mesh for the field's response in a reduced basis, 16-point k-mesh for the exact exchange in that response): 13 min on 16 vCPUs (Intel Xeon).", "Together these used 5.2 vCPU-hours."]}}